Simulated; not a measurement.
{"formula": "CsCrGe2Cl8", "space_group": "P-3", "property": "relaxed structure and formation energy", "method": {"name": "r²SCAN+U+rVV10 (U = 1 eV on Cr)", "program": "dft", "known_error": "On oxides and halides with a U in our tests, it missed measured formation enthalpies by 0.03 eV per atom and volumes by 2% on average. Its competing phases and elements may have used any of our builds. Put on one zero, their energies agreed within 0.13 meV per atom in nine of ten, but about one magnetic run in fifty ended in another state."}, "notes": ["A learned potential took the relaxation's first steps, and DFT finished it. No distortion of lower symmetry was looked for, except any that an order of spins or orbitals brings, so the crystal may be unstable against one.", "The hull is built from a list of measured and predicted phases of these elements, in the same method. Most of those were relaxed by a learned potential and then loosely by DFT, which in a few left the potential's cell as it was.", "The energies of the metals with a U, and of O₂, F₂ and Cl₂, each have a shift that is fitted to measured formation enthalpies.", "A label such as Cl1 counts that element's sites, in the structure's order.", "The formation energy is relative to bcc Cs, Cr's fitted energy, diamond Ge and Cl₂'s fitted energy.", "Our list of phases has no other structure of this formula, so none was compared.", "In our tests on five chlorides and bromides, the gap in r²SCAN with a U was up to 1.5 eV too narrow.", "r²SCAN+U+rVV10 can choose the wrong magnetic order, or give one to a crystal that really has none."], "caution": "Some of these results are doubtful; see the notes after them.", "values": {"formation_energy_eV_per_atom": -1.302, "energy_above_hull_meV_per_atom": 35, "band_gap_eV": 2.17, "gap_is_direct": false, "least_direct_gap_eV": 2.34, "density_g_per_cm3": 3.2, "volume_Å3_per_atom": 26.55, "magnetic_order": "ferromagnetic", "kind_of_order_is_decided_in_this_method": false, "net_moment_μB_per_formula_unit": 3.0, "dimensions_of_bonding": 3, "is_polar": false, "nearest_neighbours_Å": {"Ge–Cl": 2.27, "Cr–Cl": 2.35, "Cs–Cl": 3.51}, "neighbours": {"Cs": "12 Cl (6 at 3.51 and 6 at 3.83 Å)", "Cr": "6 Cl at 2.35 Å [CrCl₆ octahedron]", "Ge": "4 Cl (1 at 2.27 and 3 at 2.69 Å) [GeCl₄, with angles of 90 and 120°]", "Cl1": "1 Ge at 2.27 Å and 3 Cs at 3.83 Å", "Cl2": "1 Cr at 2.35 Å, 1 Ge at 2.69 Å (Cr–Cl–Ge 105°) and 1 Cs at 3.51 Å"}, "lowest_mixture_of_other_formulas": [{"formula": "GeCl4", "space_group": "P2_1/c", "share_of_atoms": 0.417, "formation_energy_eV_per_atom": -1.065, "structure_is_from": "the Materials Project"}, {"formula": "Cs3Cr2Cl9", "space_group": "P6_3/mmc", "share_of_atoms": 0.389, "formation_energy_eV_per_atom": -1.889, "structure_is_from": "the Materials Project"}, {"formula": "CrCl3", "space_group": "R-3", "share_of_atoms": 0.111, "formation_energy_eV_per_atom": -1.428, "structure_is_from": "the Materials Project"}, {"formula": "Ge", "share_of_atoms": 0.083}], "energy_above_that_mixture_meV_per_atom": 35}, "structure": {"cell": {"a": 6.53, "c": 8.628}, "sites": [["Cs", "1a", 0, 0, 0], ["Cr", "1b", 0, 0, 0.5], ["Ge", "2d", "1/3", "2/3", 0.344], ["Cl", "2d", "1/3", "2/3", 0.0811], ["Cl", "6g", 0.0725, 0.3228, 0.6587]], "relaxed_in": "r²SCAN+U+rVV10 (U = 1 eV on Cr)", "before_relaxation": {"source": "a calculated one from the Alexandria database", "space_group": "P-3", "cell": {"a": 6.769, "c": 9.046}, "sites": [["Cs", "1a", 0, 0, 0], ["Cr", "1b", 0, 0, 0.5], ["Ge", "2d", "1/3", "2/3", 0.3521], ["Cl", "2d", "1/3", "2/3", 0.0986], ["Cl", "6g", 0.0513, 0.3065, 0.6517]]}}, "notes_on_the_results": {"notes": ["Another state ties with parallel spins, which are shown by convention.", "The lowest orders that were compared lie within 1 meV per magnetic atom of each other, so in this method the crystal would order only below about 10 K, if at all, unless other pairs of spins couple more strongly.", "Through its 6 Cl, Cr shares corners with 6 Ge. Through its 4 Cl, Ge shares corners with 3 Cr. That count leaves out Cs.", "The magnetic order is undecided, since the lowest states are too close to rank with confidence.", "The gap depends on the order: in r²SCAN+U+rVV10 and on the same k-points, another state, with opposed spins and no net moment, has a gap that is 0.11 eV wider.", "Occupations of the d shells' natural orbitals, out of 1 for each spin, with U = 1 eV on Cr: Cr, majority 0.99 × 3, 0.37 × 2 and minority 0.26 × 2, 0.09, 0.08 × 2.", "The band gap is indirect, from A to M. Both edges of the gap belong to the majority spin. The least direct gap within one spin lies at a point near k = (0.31, −0.25, 0.47). Here k is in the reciprocal axes of the conventional cell."]}, "run_times": {"relaxation_and_ground_state": ["The learned potential PET-OMat, first guess at the structure, which DFT may not use (12 atoms): 9 s on 4 vCPUs (Intel Xeon).", "r²SCAN+U+rVV10 single point, 5 runs: from 4 s (12 atoms, 18 k-points, light settings) to 47 s (24 atoms, 9 k-points, spin-polarised, light settings) on 4 vCPUs, summing to 86 s.", "r²SCAN+U+rVV10 single point, 5 runs (spin-polarised): from 10 s (24 atoms, 12 k-points, light settings) to 48 s (24 atoms, 72 k-points) on 16 vCPUs (Intel Xeon), summing to 95 s.", "r²SCAN+U+rVV10 relaxation (12 atoms, 24 k-points, spin-polarised, 9 steps): 19 s on 16 vCPUs (Intel Xeon).", "r²SCAN+U+rVV10 single point with band energies, 3 runs (12 atoms, 144 k-points, spin-polarised): from 14 s (bands at 26 k-points) to 20 s (bands at 39 k-points) on 16 vCPUs (Intel Xeon), summing to 49 s.", "Together these used 50 vCPU-minutes."]}}